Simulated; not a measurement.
{"material": "amorphous Nb₂Ti₂O₉ on GaN", "family": "amorphous insulators on GaN and silicon carbide", "design": {"channel": "GaN", "host": "Ti", "guest": "Nb", "share": 0.5, "nitrogen": 0}, "what": "one periodic stack of amorphous Nb₂Ti₂O₉ and GaN(0001), with two interfaces", "formula": "Ga120Nb16Ti16H18N120O81", "method": "Quenched from the melt with the learned potential PET-MAD, and partly relaxed in r²SCAN with the channel's inner planes held. The barriers use this stack's line-up, HSE06 edges for the channel, and dielectric-dependent PBE0 edges for the vibrating glass. The channel is two mirrored halves, whose backs are capped with hydrogen and face each other across a gap.", "check_against_measurements": {"summary": "Barriers for holes were compared with 18 photoemission values from three groups, mostly of simple oxides on GaN. A change of insulator within one group's values was 0.63 eV off, against 1.03 eV for predicting no change, but among the metal oxides alone it was hardly better than predicting no change. Barriers for electrons failed the same check (1.6 eV off, no better than no change), and oxynitrides, the interface's own dipole and the other properties are unchecked.", "properties": {"barrier for holes": {"bar": "missed, with an error in a change of 0.63 eV, where 0.5 was allowed and predicting no change gives 1.03", "least_change_taken_as_resolved": "0.65 eV"}}, "failed": {"barrier for electrons": "an error in a change of 1.63 eV, against a bar of 0.50 and 1.60 for predicting no change"}}, "known_limit": "Against 12 measured cases on GaN and SiC, ten of this method's conduction edges were within about 0.8 eV, as often high as low. MgO's was about 3 eV too low, and that of an oxide of Al and Ti 1.5 eV too high. So a change in the barrier for electrons between insulators was no better than predicting none.", "caveats": ["By our own rule, a cell is partly crystallised if its cations' strongest Bragg peak is over half a perfect crystal's. Glassy ones have 0.15 to 0.4 of it, and some lie between.", "The hybrid's gaps of these glasses can miss those of real films by about 2 eV either way. Silica's is 9.9 eV against a measured 8.9 (Afanas'ev and Stesmans, 2000), and MgO's barriers on GaN are 2.3 eV for holes and 0.1 for electrons, against a measured 1.2 and 2.8 (Supardan and colleagues, 2019)."], "against_photoemission": "This very pair wasn't compared. In the check's TiO₂ on GaN, the insulator's conduction edge over the channel's valence edge is 0.53 eV above one group's measured value, and the barrier for holes is 0.34 eV above one group's measured value. This design may miss by another amount.", "quench_ps": 13.8, "partly_crystallised": false, "strongest_bragg_peak_of_the_cations": 0.24, "barriers_ev": {"electrons": 0.417, "holes": 1.588}, "r2scan_gap_at_one_k_point_ev": 1.774, "largest_force_left_ev_angstrom": 0.062, "structure_from_learned_potential": {"lattice_angstrom": [[9.567, 5.524, 0.0], [-9.567, 5.524, 0.0], [0.0, 0.0, 48.336]], "sites_fractional": [["Ga", 0.9923, 0.4975, 0.579], ["Ga", 0.1656, 0.8353, 0.5795], ["Ga", 0.9975, 0.9991, 0.5784], ["Ga", 0.1608, 0.3317, 0.581], ["Ga", 0.3301, 0.6673, 0.5784], ["Ga", 0.3333, 0.1666, 0.5797], ["Ga", 0.4931, 0.4988, 0.5798], ["Ga", 0.6633, 0.8381, 0.5805], ["Ga", 0.497, 0.0024, 0.5803], ["Ga", 0.6616, 0.3339, 0.5802], ["Ga", 0.8287, 0.6674, 0.5786], ["Ga", 0.8313, 0.1694, 0.5809], ["N", 0.1605, 0.6648, 0.5671], ["N", 0.3317, 0.0002, 0.5661], ["N", 0.1665, 0.1677, 0.5674], ["N", 0.3255, 0.4982, 0.5671], ["N", 0.4969, 0.8357, 0.5666], ["N", 0.4974, 0.3351, 0.5665], ["N", 0.6595, 0.6688, 0.5675], ["N", 0.8315, 0.0024, 0.567], ["N", 0.6645, 0.1675, 0.5673], ["N", 0.8266, 0.4998, 0.5663], ["N", 0.9989, 0.8337, 0.5667], ["N", 0.9968, 0.3326, 0.5667], ["Ga", 0.1656, 0.6664, 0.5266], ["Ga", 0.3337, 0.0002, 0.5264], ["Ga", 0.1673, 0.1674, 0.5268], ["Ga", 0.3319, 0.4992, 0.5267], ["Ga", 0.5001, 0.8342, 0.5265], ["Ga", 0.5001, 0.3335, 0.5265], ["Ga", 0.6652, 0.6671, 0.5269], ["Ga", 0.8327, 0.0005, 0.5267], ["Ga", 0.6666, 0.1667, 0.5269], ["Ga", 0.8321, 0.4995, 0.5263], ["Ga", 0.0004, 0.8335, 0.5263], ["Ga", 0.9996, 0.3328, 0.5267], ["N", 0.0, 0.5, 0.5135], ["N", 0.1667, 0.8333, 0.5135], ["N", 0.0, 0.0, 0.5135], ["N", 0.1667, 0.3333, 0.5135], ["N", 0.3333, 0.6667, 0.5135], ["N", 0.3333, 0.1667, 0.5135], ["N", 0.5, 0.5, 0.5135], ["N", 0.6667, 0.8333, 0.5135], ["N", 0.5, 0.0, 0.5135], ["N", 0.6667, 0.3333, 0.5135], ["N", 0.8333, 0.6667, 0.5135], ["N", 0.8333, 0.1667, 0.5135], ["Ga", 0.0, 0.5, 0.473], ["Ga", 0.1667, 0.8333, 0.473], ["Ga", 0.0, 0.0, 0.473], ["Ga", 0.1667, 0.3333, 0.473], ["Ga", 0.3333, 0.6667, 0.473], ["Ga", 0.3333, 0.1667, 0.473], ["Ga", 0.5, 0.5, 0.473], ["Ga", 0.6667, 0.8333, 0.473], ["Ga", 0.5, 0.0, 0.473], ["Ga", 0.6667, 0.3333, 0.473], ["Ga", 0.8333, 0.6667, 0.473], ["Ga", 0.8333, 0.1667, 0.473], ["N", 0.1667, 0.6667, 0.4598], ["N", 0.3333, 1.0, 0.4598], ["N", 0.1667, 0.1667, 0.4598], ["N", 0.3333, 0.5, 0.4598], ["N", 0.5, 0.8333, 0.4598], ["N", 0.5, 0.3333, 0.4598], ["N", 0.6667, 0.6667, 0.4598], ["N", 0.8333, 1.0, 0.4598], ["N", 0.6667, 0.1667, 0.4598], ["N", 0.8333, 0.5, 0.4598], ["N", 0.0, 0.8333, 0.4598], ["N", 1.0, 0.3333, 0.4598], ["Ga", 0.1667, 0.6667, 0.4193], ["Ga", 0.3333, 1.0, 0.4193], ["Ga", 0.1667, 0.1667, 0.4193], ["Ga", 0.3333, 0.5, 0.4193], ["Ga", 0.5, 0.8333, 0.4193], ["Ga", 0.5, 0.3333, 0.4193], ["Ga", 0.6667, 0.6667, 0.4193], ["Ga", 0.8333, 1.0, 0.4193], ["Ga", 0.6667, 0.1667, 0.4193], ["Ga", 0.8333, 0.5, 0.4193], ["Ga", 0.0, 0.8333, 0.4193], ["Ga", 1.0, 0.3333, 0.4193], ["N", 0.0, 0.5, 0.406], ["N", 0.1667, 0.8333, 0.406], ["N", 0.0, 0.0, 0.406], ["N", 0.1667, 0.3333, 0.406], ["N", 0.3333, 0.6667, 0.406], ["N", 0.3333, 0.1667, 0.406], ["N", 0.5, 0.5, 0.406], ["N", 0.6667, 0.8333, 0.406], ["N", 0.5, 0.0, 0.406], ["N", 0.6667, 0.3333, 0.406], ["N", 0.8333, 0.6667, 0.406], ["N", 0.8333, 0.1667, 0.406], ["Ga", 0.0, 0.5, 0.3655], ["Ga", 0.1667, 0.8333, 0.3655], ["Ga", 0.0, 0.0, 0.3655], ["Ga", 0.1667, 0.3333, 0.3655], ["Ga", 0.3333, 0.6667, 0.3655], ["Ga", 0.3333, 0.1667, 0.3655], ["Ga", 0.5, 0.5, 0.3655], ["Ga", 0.6667, 0.8333, 0.3655], ["Ga", 0.5, 0.0, 0.3655], ["Ga", 0.6667, 0.3333, 0.3655], ["Ga", 0.8333, 0.6667, 0.3655], ["Ga", 0.8333, 0.1667, 0.3655], ["N", 0.1667, 0.6667, 0.3523], ["N", 0.3333, 1.0, 0.3523], ["N", 0.1667, 0.1667, 0.3523], ["N", 0.3333, 0.5, 0.3523], ["N", 0.5, 0.8333, 0.3523], ["N", 0.5, 0.3333, 0.3523], ["N", 0.6667, 0.6667, 0.3523], ["N", 0.8333, 1.0, 0.3523], ["N", 0.6667, 0.1667, 0.3523], ["N", 0.8333, 0.5, 0.3523], ["N", 0.0, 0.8333, 0.3523], ["N", 1.0, 0.3333, 0.3523], ["H", 0.3333, 1.0, 0.3312], ["H", 0.1667, 0.1667, 0.3312], ["H", 0.3333, 0.5, 0.3312], ["H", 0.5, 0.8333, 0.3312], ["H", 0.6667, 0.6667, 0.3312], ["H", 0.6667, 0.1667, 0.3312], ["H", 0.8333, 0.5, 0.3312], ["H", 0.0, 0.8333, 0.3312], ["H", 1.0, 0.3333, 0.3312], ["Ga", 0.9972, 0.4994, 0.9973], ["Ga", 0.1621, 0.8342, 0.9995], ["Ga", 0.9967, 0.9993, 0.0005], ["Ga", 0.1664, 0.3336, 0.9988], ["Ga", 0.3318, 0.6627, 0.9996], ["Ga", 0.3277, 0.1659, 0.9989], ["Ga", 0.4975, 0.4989, 0.0007], ["Ga", 0.664, 0.8322, 0.9997], ["Ga", 0.4933, 0.997, 0.0025], ["Ga", 0.6648, 0.3328, 0.0007], ["Ga", 0.8323, 0.6678, 0.0006], ["Ga", 0.8298, 0.1644, 0.0013], ["N", 0.164, 0.6659, 0.0118], ["N", 0.328, 0.0, 0.0135], ["N", 0.162, 0.1665, 0.0136], ["N", 0.3312, 0.4969, 0.014], ["N", 0.497, 0.8311, 0.0132], ["N", 0.4977, 0.3317, 0.0129], ["N", 0.6645, 0.6661, 0.0138], ["N", 0.8292, 0.9981, 0.0138], ["N", 0.6632, 0.165, 0.0144], ["N", 0.8328, 0.5002, 0.0126], ["N", 0.9961, 0.833, 0.014], ["N", 0.9981, 0.3341, 0.012], ["Ga", 0.1662, 0.6665, 0.0527], ["Ga", 0.3319, 0.0003, 0.0536], ["Ga", 0.1662, 0.167, 0.0534], ["Ga", 0.333, 0.4993, 0.0537], ["Ga", 0.4999, 0.8324, 0.0536], ["Ga", 0.4994, 0.3329, 0.0533], ["Ga", 0.6666, 0.6668, 0.0537], ["Ga", 0.833, 0.9994, 0.0538], ["Ga", 0.6666, 0.1667, 0.0542], ["Ga", 0.834, 0.5003, 0.0532], ["Ga", 0.9997, 0.8336, 0.0538], ["Ga", 0.0006, 0.3341, 0.0529], ["N", 0.0, 0.5, 0.067], ["N", 0.1667, 0.8333, 0.067], ["N", 0.0, 0.0, 0.067], ["N", 0.1667, 0.3333, 0.067], ["N", 0.3333, 0.6667, 0.067], ["N", 0.3333, 0.1667, 0.067], ["N", 0.5, 0.5, 0.067], ["N", 0.6667, 0.8333, 0.067], ["N", 0.5, 0.0, 0.067], ["N", 0.6667, 0.3333, 0.067], ["N", 0.8333, 0.6667, 0.067], ["N", 0.8333, 0.1667, 0.067], ["Ga", 0.0, 0.5, 0.1075], ["Ga", 0.1667, 0.8333, 0.1075], ["Ga", 0.0, 0.0, 0.1075], ["Ga", 0.1667, 0.3333, 0.1075], ["Ga", 0.3333, 0.6667, 0.1075], ["Ga", 0.3333, 0.1667, 0.1075], ["Ga", 0.5, 0.5, 0.1075], ["Ga", 0.6667, 0.8333, 0.1075], ["Ga", 0.5, 0.0, 0.1075], ["Ga", 0.6667, 0.3333, 0.1075], ["Ga", 0.8333, 0.6667, 0.1075], ["Ga", 0.8333, 0.1667, 0.1075], ["N", 0.1667, 0.6667, 0.1207], ["N", 0.3333, 1.0, 0.1207], ["N", 0.1667, 0.1667, 0.1207], ["N", 0.3333, 0.5, 0.1207], ["N", 0.5, 0.8333, 0.1207], ["N", 0.5, 0.3333, 0.1207], ["N", 0.6667, 0.6667, 0.1207], ["N", 0.8333, 1.0, 0.1207], ["N", 0.6667, 0.1667, 0.1207], ["N", 0.8333, 0.5, 0.1207], ["N", 0.0, 0.8333, 0.1207], ["N", 1.0, 0.3333, 0.1207], ["Ga", 0.1667, 0.6667, 0.1612], ["Ga", 0.3333, 1.0, 0.1612], ["Ga", 0.1667, 0.1667, 0.1612], ["Ga", 0.3333, 0.5, 0.1612], ["Ga", 0.5, 0.8333, 0.1612], ["Ga", 0.5, 0.3333, 0.1612], ["Ga", 0.6667, 0.6667, 0.1612], ["Ga", 0.8333, 1.0, 0.1612], ["Ga", 0.6667, 0.1667, 0.1612], ["Ga", 0.8333, 0.5, 0.1612], ["Ga", 0.0, 0.8333, 0.1612], ["Ga", 1.0, 0.3333, 0.1612], ["N", 0.0, 0.5, 0.1744], ["N", 0.1667, 0.8333, 0.1744], ["N", 0.0, 0.0, 0.1744], ["N", 0.1667, 0.3333, 0.1744], ["N", 0.3333, 0.6667, 0.1744], ["N", 0.3333, 0.1667, 0.1744], ["N", 0.5, 0.5, 0.1744], ["N", 0.6667, 0.8333, 0.1744], ["N", 0.5, 0.0, 0.1744], ["N", 0.6667, 0.3333, 0.1744], ["N", 0.8333, 0.6667, 0.1744], ["N", 0.8333, 0.1667, 0.1744], ["Ga", 0.0, 0.5, 0.2149], ["Ga", 0.1667, 0.8333, 0.2149], ["Ga", 0.0, 0.0, 0.2149], ["Ga", 0.1667, 0.3333, 0.2149], ["Ga", 0.3333, 0.6667, 0.2149], ["Ga", 0.3333, 0.1667, 0.2149], ["Ga", 0.5, 0.5, 0.2149], ["Ga", 0.6667, 0.8333, 0.2149], ["Ga", 0.5, 0.0, 0.2149], ["Ga", 0.6667, 0.3333, 0.2149], ["Ga", 0.8333, 0.6667, 0.2149], ["Ga", 0.8333, 0.1667, 0.2149], ["N", 0.1667, 0.6667, 0.2282], ["N", 0.3333, 1.0, 0.2282], ["N", 0.1667, 0.1667, 0.2282], ["N", 0.3333, 0.5, 0.2282], ["N", 0.5, 0.8333, 0.2282], ["N", 0.5, 0.3333, 0.2282], ["N", 0.6667, 0.6667, 0.2282], ["N", 0.8333, 1.0, 0.2282], ["N", 0.6667, 0.1667, 0.2282], ["N", 0.8333, 0.5, 0.2282], ["N", 0.0, 0.8333, 0.2282], ["N", 1.0, 0.3333, 0.2282], ["H", 0.3333, 1.0, 0.2493], ["H", 0.1667, 0.1667, 0.2493], ["H", 0.3333, 0.5, 0.2493], ["H", 0.5, 0.8333, 0.2493], ["H", 0.6667, 0.6667, 0.2493], ["H", 0.6667, 0.1667, 0.2493], ["H", 0.8333, 0.5, 0.2493], ["H", 0.0, 0.8333, 0.2493], ["H", 1.0, 0.3333, 0.2493], ["Nb", 0.0488, 0.7642, 0.7751], ["O", 0.3749, 0.0403, 0.6738], ["O", 0.6869, 0.3797, 0.8064], ["O", 0.6473, 0.3127, 0.6185], ["O", 0.3425, 0.5529, 0.7531], ["Nb", 0.8295, 0.3602, 0.6442], ["Ti", 0.9156, 0.3386, 0.8575], ["O", 0.984, 0.4924, 0.9588], ["O", 0.3297, 0.6636, 0.845], ["O", 0.1438, 0.0155, 0.9194], ["O", 0.5168, 0.6077, 0.7124], ["O", 0.8403, 0.9952, 0.7928], ["Ti", 0.0314, 0.8594, 0.936], ["O", 0.3082, 0.1813, 0.9623], ["O", 0.1007, 0.6306, 0.7652], ["O", 0.5617, 0.743, 0.8115], ["Ti", 0.2676, 0.6759, 0.7486], ["O", 0.4951, 0.0054, 0.6196], ["O", 0.327, 0.4659, 0.8088], ["O", 0.6766, 0.5648, 0.8507], ["O", 0.0896, 0.3745, 0.8518], ["O", 0.5929, 0.9189, 0.7127], ["O", 0.794, 0.4932, 0.6597], ["O", 0.4815, 0.9107, 0.8747], ["O", 0.1566, 0.1488, 0.6649], ["Ti", 0.2763, 0.1348, 0.6891], ["O", 0.1462, 0.984, 0.707], ["O", 0.2198, 0.9235, 0.7749], ["O", 0.4945, 0.6314, 0.9157], ["O", 0.9908, 0.0032, 0.6169], ["O", 0.3069, 0.2897, 0.7135], ["Nb", 0.6357, 0.1431, 0.9457], ["Ti", 0.4448, 0.9442, 0.7032], ["Ti", 0.8014, 0.6593, 0.6511], ["O", 0.6795, 0.8285, 0.9613], ["Nb", 0.672, 0.6649, 0.9421], ["O", 0.1946, 0.5454, 0.9152], ["Ti", 0.2745, 0.4797, 0.8438], ["O", 0.9213, 0.7056, 0.8056], ["O", 0.7984, 0.1345, 0.9633], ["Nb", 0.5667, 0.5917, 0.8827], ["O", 0.8407, 0.0469, 0.6626], ["Nb", 0.6352, 0.1845, 0.8143], ["O", 0.9974, 0.1538, 0.9198], ["O", 0.5787, 0.1792, 0.8513], ["Nb", 0.4754, 0.5913, 0.7848], ["O", 0.1336, 0.846, 0.963], ["O", 0.8347, 0.8491, 0.9203], ["Nb", 0.6178, 0.0919, 0.883], ["Nb", 0.6722, 0.0072, 0.6445], ["Nb", 0.0166, 0.1375, 0.641], ["O", 0.6748, 0.3073, 0.9631], ["Nb", 0.8475, 0.0141, 0.9352], ["O", 0.9702, 0.4013, 0.6716], ["Ti", 0.977, 0.8185, 0.7061], ["O", 0.6859, 0.5732, 0.9083], ["O", 0.3217, 0.4743, 0.6732], ["O", 0.3899, 0.8166, 0.7701], ["O", 0.4484, 0.0585, 0.731], ["O", 0.1823, 0.3451, 0.9607], ["Nb", 0.7895, 0.5427, 0.8263], ["O", 0.6188, 0.7811, 0.7598], ["Ti", 0.4613, 0.4663, 0.6524], ["O", 0.9855, 0.0034, 0.9624], ["Ti", 0.0826, 0.5687, 0.6904], ["O", 0.4481, 0.4665, 0.6164], ["Ti", 0.3104, 0.5058, 0.9371], ["O", 0.9966, 0.6529, 0.7045], ["O", 0.3434, 0.6949, 0.6165], ["O", 0.8271, 0.1737, 0.6198], ["O", 0.6243, 0.6212, 0.6595], ["O", 0.6905, 0.0336, 0.9177], ["Ti", 0.4905, 0.1815, 0.6408], ["O", 0.9485, 0.4639, 0.6159], ["O", 0.3068, 0.3468, 0.918], ["O", 0.7995, 0.1592, 0.8709], ["O", 0.6678, 0.1781, 0.6587], ["O", 0.3381, 0.6331, 0.963], ["O", 0.4951, 0.8893, 0.6643], ["O", 0.6637, 0.8838, 0.6177], ["O", 0.4889, 0.0055, 0.964], ["O", 0.8265, 0.6805, 0.6156], ["O", 0.4547, 0.3009, 0.6642], ["Ti", 0.1958, 0.1953, 0.9371], ["O", 0.3609, 0.1552, 0.6169], ["Nb", 0.025, 0.5402, 0.9217], ["O", 0.4564, 0.1323, 0.7945], ["O", 0.8247, 0.2579, 0.8224], ["Ti", 0.4221, 0.0086, 0.7681], ["O", 0.1969, 0.6906, 0.6643], ["O", 0.6189, 0.7654, 0.8665], ["O", 0.8159, 0.8341, 0.7119], ["O", 0.175, 0.5098, 0.7156], ["O", 0.9432, 0.8047, 0.669], ["Nb", 0.3226, 0.8166, 0.6383], ["Ti", 0.5069, 0.8106, 0.8468], ["O", 0.201, 0.8465, 0.6172], ["O", 0.5713, 0.1792, 0.9111], ["O", 0.3973, 0.4601, 0.8658], ["Nb", 0.6646, 0.9266, 0.7895], ["O", 0.5917, 0.9748, 0.8244], ["O", 0.8246, 0.6755, 0.9619], ["O", 0.1171, 0.2932, 0.6187], ["O", 0.9034, 0.5006, 0.8457], ["O", 0.957, 0.7794, 0.7465], ["O", 0.5835, 0.5238, 0.7801], ["Nb", 0.3288, 0.4678, 0.7118], ["O", 0.5229, 0.5252, 0.9626], ["Ti", 0.6457, 0.792, 0.722], ["O", 0.0228, 0.7042, 0.9148], ["O", 0.6305, 0.0738, 0.7764], ["O", 0.3013, 0.7826, 0.7165], ["O", 0.914, 0.4081, 0.8953]]}, "structure_after_r2scan": {"lattice_angstrom": [[9.567, 5.524, 0.0], [-9.567, 5.524, 0.0], [0.0, 0.0, 48.336]], "sites_fractional": [["Ga", 0.9958, 0.4973, 0.5795], ["Ga", 0.169, 0.8343, 0.5804], ["Ga", 0.0009, 0.9985, 0.5788], ["Ga", 0.1629, 0.3298, 0.5816], ["Ga", 0.3336, 0.6669, 0.5787], ["Ga", 0.3369, 0.1662, 0.5803], ["Ga", 0.4963, 0.498, 0.5801], ["Ga", 0.6667, 0.8378, 0.5807], ["Ga", 0.5001, 0.002, 0.5805], ["Ga", 0.6651, 0.3335, 0.5806], ["Ga", 0.8325, 0.6669, 0.5788], ["Ga", 0.8329, 0.1689, 0.5805], ["N", 0.164, 0.6646, 0.5674], ["N", 0.3341, 0.9994, 0.5665], ["N", 0.1696, 0.1672, 0.5677], ["N", 0.328, 0.497, 0.5675], ["N", 0.5003, 0.8356, 0.5667], ["N", 0.5006, 0.3345, 0.5668], ["N", 0.6633, 0.6686, 0.5679], ["N", 0.8352, 0.0024, 0.5672], ["N", 0.6661, 0.1671, 0.5671], ["N", 0.83, 0.4989, 0.5666], ["N", 0.0027, 0.8334, 0.5669], ["N", 0.9999, 0.3322, 0.567], ["Ga", 0.166, 0.6665, 0.5268], ["Ga", 0.3338, 0.0, 0.5266], ["Ga", 0.1678, 0.1674, 0.527], ["Ga", 0.3321, 0.499, 0.5269], ["Ga", 0.5005, 0.8345, 0.5266], ["Ga", 0.5004, 0.3333, 0.5267], ["Ga", 0.6658, 0.6671, 0.527], ["Ga", 0.8333, 0.0006, 0.5268], ["Ga", 0.6665, 0.1667, 0.5269], ["Ga", 0.8324, 0.4992, 0.5265], ["Ga", 0.001, 0.8335, 0.5265], ["Ga", 0.0002, 0.3329, 0.5268], ["N", 0.0, 0.5, 0.5135], ["N", 0.1667, 0.8333, 0.5135], ["N", 0.0, 0.0, 0.5135], ["N", 0.1667, 0.3333, 0.5135], ["N", 0.3333, 0.6667, 0.5135], ["N", 0.3333, 0.1667, 0.5135], ["N", 0.5, 0.5, 0.5135], ["N", 0.6667, 0.8333, 0.5135], ["N", 0.5, 0.0, 0.5135], ["N", 0.6667, 0.3333, 0.5135], ["N", 0.8333, 0.6667, 0.5135], ["N", 0.8333, 0.1667, 0.5135], ["Ga", 0.0, 0.5, 0.473], ["Ga", 0.1667, 0.8333, 0.473], ["Ga", 0.0, 0.0, 0.473], ["Ga", 0.1667, 0.3333, 0.473], ["Ga", 0.3333, 0.6667, 0.473], ["Ga", 0.3333, 0.1667, 0.473], ["Ga", 0.5, 0.5, 0.473], ["Ga", 0.6667, 0.8333, 0.473], ["Ga", 0.5, 0.0, 0.473], ["Ga", 0.6667, 0.3333, 0.473], ["Ga", 0.8333, 0.6667, 0.473], ["Ga", 0.8333, 0.1667, 0.473], ["N", 0.1667, 0.6667, 0.4598], ["N", 0.3333, 1.0, 0.4598], ["N", 0.1667, 0.1667, 0.4598], ["N", 0.3333, 0.5, 0.4598], ["N", 0.5, 0.8333, 0.4598], ["N", 0.5, 0.3333, 0.4598], ["N", 0.6667, 0.6667, 0.4598], ["N", 0.8333, 1.0, 0.4598], ["N", 0.6667, 0.1667, 0.4598], ["N", 0.8333, 0.5, 0.4598], ["N", 0.0, 0.8333, 0.4598], ["N", 1.0, 0.3333, 0.4598], ["Ga", 0.1667, 0.6667, 0.4193], ["Ga", 0.3333, 1.0, 0.4193], ["Ga", 0.1667, 0.1667, 0.4193], ["Ga", 0.3333, 0.5, 0.4193], ["Ga", 0.5, 0.8333, 0.4193], ["Ga", 0.5, 0.3333, 0.4193], ["Ga", 0.6667, 0.6667, 0.4193], ["Ga", 0.8333, 1.0, 0.4193], ["Ga", 0.6667, 0.1667, 0.4193], ["Ga", 0.8333, 0.5, 0.4193], ["Ga", 0.0, 0.8333, 0.4193], ["Ga", 1.0, 0.3333, 0.4193], ["N", 0.0, 0.5, 0.406], ["N", 0.1667, 0.8333, 0.406], ["N", 0.0, 0.0, 0.406], ["N", 0.1667, 0.3333, 0.406], ["N", 0.3333, 0.6667, 0.406], ["N", 0.3333, 0.1667, 0.406], ["N", 0.5, 0.5, 0.406], ["N", 0.6667, 0.8333, 0.406], ["N", 0.5, 0.0, 0.406], ["N", 0.6667, 0.3333, 0.406], ["N", 0.8333, 0.6667, 0.406], ["N", 0.8333, 0.1667, 0.406], ["Ga", 0.0, 0.5, 0.3655], ["Ga", 0.1667, 0.8333, 0.3655], ["Ga", 0.0, 0.0, 0.3655], ["Ga", 0.1667, 0.3333, 0.3655], ["Ga", 0.3333, 0.6667, 0.3655], ["Ga", 0.3333, 0.1667, 0.3655], ["Ga", 0.5, 0.5, 0.3655], ["Ga", 0.6667, 0.8333, 0.3655], ["Ga", 0.5, 0.0, 0.3655], ["Ga", 0.6667, 0.3333, 0.3655], ["Ga", 0.8333, 0.6667, 0.3655], ["Ga", 0.8333, 0.1667, 0.3655], ["N", 0.1667, 0.6667, 0.3523], ["N", 0.3333, 1.0, 0.3523], ["N", 0.1667, 0.1667, 0.3523], ["N", 0.3333, 0.5, 0.3523], ["N", 0.5, 0.8333, 0.3523], ["N", 0.5, 0.3333, 0.3523], ["N", 0.6667, 0.6667, 0.3523], ["N", 0.8333, 1.0, 0.3523], ["N", 0.6667, 0.1667, 0.3523], ["N", 0.8333, 0.5, 0.3523], ["N", 0.0, 0.8333, 0.3523], ["N", 1.0, 0.3333, 0.3523], ["H", 0.3333, 1.0, 0.3312], ["H", 0.1667, 0.1667, 0.3312], ["H", 0.3333, 0.5, 0.3312], ["H", 0.5, 0.8333, 0.3312], ["H", 0.6667, 0.6667, 0.3312], ["H", 0.6667, 0.1667, 0.3312], ["H", 0.8333, 0.5, 0.3312], ["H", 0.0, 0.8333, 0.3312], ["H", 1.0, 0.3333, 0.3312], ["Ga", 0.0011, 0.5007, 0.9973], ["Ga", 0.1655, 0.8354, 1.0], ["Ga", 0.0006, 0.0003, 0.0009], ["Ga", 0.1708, 0.3352, 0.9989], ["Ga", 0.3354, 0.6641, 0.9998], ["Ga", 0.3318, 0.1672, 0.9994], ["Ga", 0.5016, 0.5009, 0.0006], ["Ga", 0.6681, 0.8336, 0.9997], ["Ga", 0.4972, 0.9984, 0.0024], ["Ga", 0.6688, 0.3335, 0.0011], ["Ga", 0.8356, 0.6685, 0.001], ["Ga", 0.8341, 0.1653, 0.0017], ["N", 0.1675, 0.6668, 0.0118], ["N", 0.3322, 0.0012, 0.0135], ["N", 0.166, 0.1679, 0.0136], ["N", 0.3352, 0.4984, 0.014], ["N", 0.501, 0.8325, 0.0131], ["N", 0.5019, 0.3337, 0.0129], ["N", 0.6682, 0.6678, 0.0138], ["N", 0.833, 0.9988, 0.0139], ["N", 0.6671, 0.1657, 0.0144], ["N", 0.8368, 0.5013, 0.0127], ["N", 0.9993, 0.8339, 0.0142], ["N", 0.0022, 0.3355, 0.0119], ["Ga", 0.1665, 0.6665, 0.0528], ["Ga", 0.3326, 0.0004, 0.0537], ["Ga", 0.1666, 0.1673, 0.0535], ["Ga", 0.3334, 0.4994, 0.0537], ["Ga", 0.5003, 0.8327, 0.0536], ["Ga", 0.4999, 0.3333, 0.0534], ["Ga", 0.6669, 0.667, 0.0538], ["Ga", 0.8332, 0.9994, 0.0539], ["Ga", 0.6668, 0.1666, 0.0543], ["Ga", 0.8345, 0.5005, 0.0533], ["Ga", 0.9999, 0.8336, 0.054], ["Ga", 0.0012, 0.3344, 0.0529], ["N", 0.0, 0.5, 0.067], ["N", 0.1667, 0.8333, 0.067], ["N", 0.0, 0.0, 0.067], ["N", 0.1667, 0.3333, 0.067], ["N", 0.3333, 0.6667, 0.067], ["N", 0.3333, 0.1667, 0.067], ["N", 0.5, 0.5, 0.067], ["N", 0.6667, 0.8333, 0.067], ["N", 0.5, 0.0, 0.067], ["N", 0.6667, 0.3333, 0.067], ["N", 0.8333, 0.6667, 0.067], ["N", 0.8333, 0.1667, 0.067], ["Ga", 0.0, 0.5, 0.1075], ["Ga", 0.1667, 0.8333, 0.1075], ["Ga", 0.0, 0.0, 0.1075], ["Ga", 0.1667, 0.3333, 0.1075], ["Ga", 0.3333, 0.6667, 0.1075], ["Ga", 0.3333, 0.1667, 0.1075], ["Ga", 0.5, 0.5, 0.1075], ["Ga", 0.6667, 0.8333, 0.1075], ["Ga", 0.5, 0.0, 0.1075], ["Ga", 0.6667, 0.3333, 0.1075], ["Ga", 0.8333, 0.6667, 0.1075], ["Ga", 0.8333, 0.1667, 0.1075], ["N", 0.1667, 0.6667, 0.1207], ["N", 0.3333, 1.0, 0.1207], ["N", 0.1667, 0.1667, 0.1207], ["N", 0.3333, 0.5, 0.1207], ["N", 0.5, 0.8333, 0.1207], ["N", 0.5, 0.3333, 0.1207], ["N", 0.6667, 0.6667, 0.1207], ["N", 0.8333, 1.0, 0.1207], ["N", 0.6667, 0.1667, 0.1207], ["N", 0.8333, 0.5, 0.1207], ["N", 0.0, 0.8333, 0.1207], ["N", 1.0, 0.3333, 0.1207], ["Ga", 0.1667, 0.6667, 0.1612], ["Ga", 0.3333, 1.0, 0.1612], ["Ga", 0.1667, 0.1667, 0.1612], ["Ga", 0.3333, 0.5, 0.1612], ["Ga", 0.5, 0.8333, 0.1612], ["Ga", 0.5, 0.3333, 0.1612], ["Ga", 0.6667, 0.6667, 0.1612], ["Ga", 0.8333, 1.0, 0.1612], ["Ga", 0.6667, 0.1667, 0.1612], ["Ga", 0.8333, 0.5, 0.1612], ["Ga", 0.0, 0.8333, 0.1612], ["Ga", 1.0, 0.3333, 0.1612], ["N", 0.0, 0.5, 0.1744], ["N", 0.1667, 0.8333, 0.1744], ["N", 0.0, 0.0, 0.1744], ["N", 0.1667, 0.3333, 0.1744], ["N", 0.3333, 0.6667, 0.1744], ["N", 0.3333, 0.1667, 0.1744], ["N", 0.5, 0.5, 0.1744], ["N", 0.6667, 0.8333, 0.1744], ["N", 0.5, 0.0, 0.1744], ["N", 0.6667, 0.3333, 0.1744], ["N", 0.8333, 0.6667, 0.1744], ["N", 0.8333, 0.1667, 0.1744], ["Ga", 0.0, 0.5, 0.2149], ["Ga", 0.1667, 0.8333, 0.2149], ["Ga", 0.0, 0.0, 0.2149], ["Ga", 0.1667, 0.3333, 0.2149], ["Ga", 0.3333, 0.6667, 0.2149], ["Ga", 0.3333, 0.1667, 0.2149], ["Ga", 0.5, 0.5, 0.2149], ["Ga", 0.6667, 0.8333, 0.2149], ["Ga", 0.5, 0.0, 0.2149], ["Ga", 0.6667, 0.3333, 0.2149], ["Ga", 0.8333, 0.6667, 0.2149], ["Ga", 0.8333, 0.1667, 0.2149], ["N", 0.1667, 0.6667, 0.2282], ["N", 0.3333, 1.0, 0.2282], ["N", 0.1667, 0.1667, 0.2282], ["N", 0.3333, 0.5, 0.2282], ["N", 0.5, 0.8333, 0.2282], ["N", 0.5, 0.3333, 0.2282], ["N", 0.6667, 0.6667, 0.2282], ["N", 0.8333, 1.0, 0.2282], ["N", 0.6667, 0.1667, 0.2282], ["N", 0.8333, 0.5, 0.2282], ["N", 0.0, 0.8333, 0.2282], ["N", 1.0, 0.3333, 0.2282], ["H", 0.3333, 1.0, 0.2493], ["H", 0.1667, 0.1667, 0.2493], ["H", 0.3333, 0.5, 0.2493], ["H", 0.5, 0.8333, 0.2493], ["H", 0.6667, 0.6667, 0.2493], ["H", 0.6667, 0.1667, 0.2493], ["H", 0.8333, 0.5, 0.2493], ["H", 0.0, 0.8333, 0.2493], ["H", 1.0, 0.3333, 0.2493], ["Nb", 0.0671, 0.7568, 0.7748], ["O", 0.3904, 0.0432, 0.6741], ["O", 0.6988, 0.3712, 0.8042], ["O", 0.6557, 0.3149, 0.619], ["O", 0.3733, 0.5563, 0.7539], ["Nb", 0.8405, 0.3589, 0.6446], ["Ti", 0.9302, 0.3519, 0.8575], ["O", 0.9964, 0.497, 0.9586], ["O", 0.3456, 0.6702, 0.8434], ["O", 0.1556, 0.0216, 0.9197], ["O", 0.5412, 0.6094, 0.7127], ["O", 0.8559, 0.0012, 0.7933], ["Ti", 0.0425, 0.8649, 0.936], ["O", 0.3194, 0.1837, 0.9626], ["O", 0.1272, 0.6285, 0.7655], ["O", 0.5778, 0.7467, 0.8113], ["Ti", 0.2965, 0.6783, 0.7495], ["O", 0.5037, 0.0056, 0.6199], ["O", 0.3575, 0.472, 0.8088], ["O", 0.6782, 0.5585, 0.8497], ["O", 0.1057, 0.3903, 0.8505], ["O", 0.6194, 0.925, 0.7134], ["O", 0.8036, 0.4902, 0.6607], ["O", 0.5006, 0.9157, 0.875], ["O", 0.1744, 0.1457, 0.6661], ["Ti", 0.2968, 0.1342, 0.6904], ["O", 0.1657, 0.9816, 0.7082], ["O", 0.2357, 0.9183, 0.7738], ["O", 0.508, 0.638, 0.9152], ["O", 0.0026, 0.9987, 0.6175], ["O", 0.3293, 0.2914, 0.7146], ["Nb", 0.6492, 0.1476, 0.946], ["Ti", 0.4703, 0.9488, 0.7036], ["Ti", 0.8171, 0.658, 0.6515], ["O", 0.6884, 0.8315, 0.9613], ["Nb", 0.6808, 0.6694, 0.9421], ["O", 0.2094, 0.5501, 0.9154], ["Ti", 0.2906, 0.4868, 0.843], ["O", 0.9413, 0.702, 0.805], ["O", 0.8096, 0.1376, 0.9635], ["Nb", 0.5784, 0.5937, 0.8823], ["O", 0.8581, 0.0546, 0.6618], ["Nb", 0.6557, 0.1849, 0.8138], ["O", 0.0111, 0.1602, 0.9203], ["O", 0.5985, 0.1824, 0.8508], ["Nb", 0.5092, 0.5961, 0.7864], ["O", 0.1409, 0.8507, 0.9635], ["O", 0.8482, 0.8524, 0.9208], ["Nb", 0.6369, 0.0999, 0.883], ["Nb", 0.686, 0.0119, 0.6441], ["Nb", 0.0361, 0.1333, 0.6422], ["O", 0.6848, 0.3091, 0.9636], ["Nb", 0.8608, 0.0194, 0.9353], ["O", 0.9817, 0.3979, 0.6717], ["Ti", 0.9984, 0.8152, 0.7066], ["O", 0.6972, 0.5777, 0.908], ["O", 0.3429, 0.4777, 0.6741], ["O", 0.4165, 0.8191, 0.7715], ["O", 0.4695, 0.0641, 0.7305], ["O", 0.1951, 0.3491, 0.961], ["Nb", 0.7856, 0.5414, 0.8228], ["O", 0.6434, 0.7796, 0.76], ["Ti", 0.4788, 0.4686, 0.6527], ["O", 0.9939, 0.0064, 0.9629], ["Ti", 0.1015, 0.5625, 0.6905], ["O", 0.4583, 0.4679, 0.6169], ["Ti", 0.3264, 0.5116, 0.9375], ["O", 0.0201, 0.6503, 0.7046], ["O", 0.3561, 0.6945, 0.6167], ["O", 0.8208, 0.176, 0.619], ["O", 0.6421, 0.6243, 0.6601], ["O", 0.7055, 0.0386, 0.9176], ["Ti", 0.5001, 0.1822, 0.6409], ["O", 0.9592, 0.466, 0.6165], ["O", 0.3246, 0.3535, 0.9187], ["O", 0.8198, 0.1707, 0.8713], ["O", 0.6774, 0.179, 0.6595], ["O", 0.3482, 0.6379, 0.9632], ["O", 0.5113, 0.8921, 0.6644], ["O", 0.6744, 0.8846, 0.6179], ["O", 0.5017, 0.0093, 0.9638], ["O", 0.8404, 0.6768, 0.6159], ["O", 0.471, 0.3031, 0.6647], ["Ti", 0.2099, 0.2016, 0.9375], ["O", 0.3677, 0.1563, 0.6174], ["Nb", 0.0418, 0.5476, 0.9218], ["O", 0.4674, 0.1256, 0.7944], ["O", 0.8408, 0.2562, 0.8218], ["Ti", 0.4376, 0.0085, 0.7679], ["O", 0.2183, 0.6903, 0.6655], ["O", 0.635, 0.7691, 0.8665], ["O", 0.8393, 0.8376, 0.7124], ["O", 0.1991, 0.512, 0.7164], ["O", 0.9606, 0.8015, 0.6696], ["Nb", 0.3356, 0.8157, 0.6385], ["Ti", 0.5228, 0.8164, 0.8473], ["O", 0.21, 0.8413, 0.6178], ["O", 0.5911, 0.1877, 0.9108], ["O", 0.4028, 0.4631, 0.8669], ["Nb", 0.681, 0.9295, 0.7885], ["O", 0.6101, 0.9756, 0.8239], ["O", 0.8284, 0.6746, 0.9623], ["O", 0.1222, 0.2886, 0.6196], ["O", 0.8957, 0.4946, 0.8434], ["O", 0.9711, 0.766, 0.7461], ["O", 0.6402, 0.5508, 0.7884], ["Nb", 0.3518, 0.4697, 0.7128], ["O", 0.5293, 0.5299, 0.9625], ["Ti", 0.6688, 0.7939, 0.722], ["O", 0.0408, 0.7116, 0.9154], ["O", 0.6487, 0.077, 0.7758], ["O", 0.3314, 0.7867, 0.7176], ["O", 0.9317, 0.4201, 0.8944]]}, "definitions": "The barrier for holes is the channel's valence edge less the insulator's, and that for electrons is the insulator's conduction edge less the channel's. By our own rule, the glass's valence edge passes over one filled level for every 20 anions, which in oxides usually puts it 0.2 to 0.7 eV under the highest, and with nitrogen can put it further. Its conduction edge passes over up to as many empty levels that are spread over fewer than ten atoms.", "run_times": ["r²SCAN and HSE06 on the channel's crystal (4 atoms): 11 s on 16 vCPUs (Intel Xeon).", "melt, quench and vibrations of the glass with PET-MAD, 6 runs (104 atoms): 1,582 to 1,771 s each on 4 vCPUs (AMD EPYC).", "r²SCAN relaxation of the glass in the DFT code, 6 runs (104 atoms): 267 to 966 s each on 16 vCPUs (AMD EPYC, Intel Xeon).", "levels of the glass in the DFT code, once with HSE06 and twice with dielectric-dependent PBE0, 6 runs (104 atoms): 393 to 732 s each on 16 vCPUs (AMD EPYC, Intel Xeon).", "melt and quench of the insulator on the channel with PET-MAD, 10 runs (281 atoms): 869 to 2,009 s each on 16 vCPUs (AMD EPYC, Intel Xeon).", "r²SCAN relaxation of the stack in the DFT code, 10 runs (371 atoms): 467 to 696 s each on 16 vCPUs (AMD EPYC, Intel Xeon)."]}